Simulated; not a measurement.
{"formula": "Cs2WBrF6", "space_group": "C2/m", "property": "effective masses", "method": {"name": "r²SCAN+U without spin–orbit coupling or phonons, as the bare bands' conductivity masses, averaged over each edge's carriers at 300 K", "program": "The DFT code and BoltzTraP2 26.3.1"}, "notes": ["A carrier's mass is the harmonic mean over directions.", "The distance to the next band is the least at one k-point, among the states within 0.1 eV of the edge.", "A density-of-states mass is that of one band with both spins which would hold as many carriers.", "Spin–orbit coupling on its heavy atoms can change the masses markedly.", "The moments are held in their order, which a real crystal may have lost at 300 K. Another order, even of nearly the same energy, can halve or double a heavy mass.", "Values are capped at 50 mₑ. A heavier mass is only rough, and the interpolation's noise can make it far too light.", "These masses can depend strongly on the U, and with the same U two codes differed by a quarter in one of our tests. Real carriers in such a crystal may hop as small polarons, which are left out.", "Coordinates of k are in the reciprocal axes of the conventional cell.", "The remaining notes are on the crystal's structure and ground state.", "The gap in r²SCAN+U may be too narrow, but a U on Mo or W can also open a gap in a crystal that is really a metal.", "The magnetic orders were compared without spin–orbit coupling, which is strong on W, and can change which is lowest.", "r²SCAN+U can choose the wrong magnetic order, or give one to a crystal that really has none.", "A U can give moments to a compound with one d electron that really has none, as it does the metal SrVO₃, and VO₂, whose ions really pair."], "caution": "Some of these results are doubtful; see the notes after them.", "structure": {"cell": {"a": 10.917, "b": 5.658, "c": 8.205, "beta": 112.33}, "sites": [["Cs", "4i", 0.2245, 0, 0.6851], ["W", "2a", 0, 0, 0], ["Br", "2d", 0, 0.5, 0.5], ["F", "4i", 0.1115, 0, 0.248], ["F", "8j", 0.1108, 0.2287, 0.9591]], "relaxed_in": "r²SCAN+U (U = 3 eV on W)", "starting_structure": "a calculated one from the Alexandria database"}, "values": {"electron_mass_mₑ": 39, "electron_masses_by_direction_mₑ": {"along b": 20, "at 5° from a": "over 50", "at 5° from the normal to the ab plane": "over 50"}, "electron_density_of_states_mass_mₑ": 13, "effective_density_of_conduction_states_at_300_K_per_cm3": 1.1e+21, "conduction_bottom_at": "zone-boundary point k = (1, 0, 0)", "distance_to_the_next_conduction_band_of_its_spin_eV": 0.01, "distance_to_the_conduction_bottom_of_the_other_spin_eV": 0.48, "hole_mass_mₑ": 10, "hole_masses_by_direction_mₑ": {"along c": 5.1, "along b": 11, "normal to the bc plane": "over 50"}, "hole_density_of_states_mass_mₑ": 8.8, "effective_density_of_valence_states_at_300_K_per_cm3": 6.6e+20, "valence_top_at": "zone-boundary point k = (0.5, 0.5, 0)", "distance_to_the_next_valence_band_of_its_spin_eV": 0.05, "distance_to_the_valence_top_of_the_other_spin_eV": 0.14}, "ground_state": {"method": "r²SCAN+U", "program": "dft", "energy_above_hull_meV_per_atom": 25, "magnetic_order": "ferromagnetic", "kind_of_order_is_decided_in_this_method": false}, "notes_on_the_results": {"notes": ["Electrons, whose edge lies at the zone-boundary point k = (1, 0, 0): 20.0 mₑ along b, 54 at 5° from a and 110 at 5° from the normal to the ab plane, with a harmonic mean of 38.8. Their density-of-states mass, that of one band with both spins which would hold as many carriers as all their valleys do, is 12.6 mₑ. At the edge's own wavevector, the next band of its spin lies 0.08 eV higher. Among the states within 0.1 eV of the edge, that vertical distance falls to about 0.01 eV. The other spin's edge lies about 0.48 eV higher.", "Holes, whose edge lies at the zone-boundary point k = (0.5, 0.5, 0): 5.11 mₑ along c, 10.6 along b and 220 normal to the bc plane, with a harmonic mean of 10.2. Their density-of-states mass, that of one band with both spins which would hold as many carriers as all their valleys do, is 8.81 mₑ. At the edge's own wavevector, the next band of its spin lies 0.25 eV lower. Among the states within 0.1 eV of the edge, that vertical distance falls to about 0.05 eV. The other spin's edge lies about 0.14 eV lower.", "HSE06 puts the valence top at zone-boundary point k = (1, 0, −0.5), so the holes' masses may differ from these.", "The remaining notes are on the crystal's structure and ground state.", "The crystal's relaxation began in space group P-1 with 10 atoms in the primitive cell, and ended within 0.03 Å of the higher symmetry of space group C2/m.", "The magnetic order is undecided, since the lowest states are too close to rank with confidence."], "on_the_method": {"known_error": "We have no test on magnets or on bands as narrow as its electrons' and holes', whose masses depend strongly on the functional and the U, and whose real carriers often hop as small polarons."}}, "run_times": {"this_property": ["r²SCAN+U single point with band energies, 6 runs (10 atoms, 168 k-points, spin-polarised): from 17 s (bands at 34 k-points) to 40 s (bands at 320 k-points) on 16 vCPUs, summing to 2.9 min.", "BoltzTraP2, band interpolation and Boltzmann transport (10 atoms, 10 bands, 445 irreducible k-points): 14 s on 4 vCPUs (AMD EPYC).", "Together these used 47 vCPU-minutes."]}}